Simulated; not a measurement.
{"material": "amorphous In₄₉Sn₃₉Si₁₂ oxide", "family": "amorphous oxide semiconductors", "design": {"base": "In", "second": "Si", "second_percent": 12, "third": "Sn", "third_percent": 39, "fourth": null, "fourth_percent": 0}, "nominal_atomic_percent": {"In": 17.79, "O": 63.7, "Si": 4.36, "Sn": 14.16}, "method": "One cell of this glass, which learned potentials quenched from the melt and DFT then relaxed. One cell's values scatter about the glass's. Springs kept the hot anions from pairing. So fast a quench leaves more disorder than a real glass has, and the composition may really crystallise or unmix. VASP then calculated the cells in r²SCAN+rVV10 at one k-point, without spin. A cell counts as relaxed if no force is over 0.15 eV/Å. A learned potential proposes how the ions follow a strain or a field, and directions in which it slides are pinned. That can leave one cell's modulus a fifth too high. The moduli are Voigt's averages, an upper bound. Neighbours are counted within 1.32 times the cation's usual distance to its three nearest anions, and their means are over the cations. The mean bond length averages each kind of bond's median. The formation energy is from the elements' crystals and molecules, whose runs had their own cutoff and k-meshes, with no correction. The electrons' responses are plain r²SCAN's. ε∞ is from our DFT code, by perturbation theory on a 3×3×3 mesh, with the cells as VASP had relaxed them. The ions' part of κ is VASP's, with Born charges from a finite field at one k-point. The spectrum is VASP's, of independent electrons on a 3×3×3 mesh, with the empty bands raised by HSE06's shift. Tauc's line is fitted where α is 30,000 to 200,000 per cm, and no gap is given where it ends well below the cells' lowest transitions. The index is at 633 nm, from our DFT code's ε∞, with that spectrum's dispersion.", "check_against_measurements": {"summary": "Against measurements on dense films and bulk glasses of oxides and oxynitrides, this method's mean error, and its root-mean-square error in a change, were: density 1% low and 5% (45 cases); Young's modulus 18% low and 21% (29 cases); index 1% high and 3% (34 cases); dielectric constant κ 3% low and 37% (76 cases); Tauc gap 13% low and 23% (31 cases, and 1 with no value). Over amorphous materials of all sorts, they were 1% high and 2% for 50 bond lengths, and 1% high and 13% for 53 coordination numbers. No formation energy or thermal conductivity was compared. Those cases had ε∞ from VASP's finite field at one k-point, so the index and κ with our DFT code's ε∞ haven't been compared with measurements.", "properties": {"density": {"bar": "met", "least_change_taken_as_resolved": "12%"}, "Young's modulus": {"bar": "missed, with an error in a change of 21% (23% among films), against a bar of 11% and 64% for predicting no change", "least_change_taken_as_resolved": "26%"}, "refractive index": {"bar": "missed, with an error in a change of 4.1% among films, against a bar of 3.5% and 19% for predicting no change", "least_change_taken_as_resolved": "7%"}, "dielectric constant κ": {"bar": "missed, with an error in a change of 37% (45% among films), against a bar of 15% and 90% for predicting no change", "least_change_taken_as_resolved": "57%"}, "mean bond length": {"bar": "missed, with an error in a change of 2.7% among films, against a bar of 2% and 22% for predicting no change", "least_change_taken_as_resolved": "4%"}, "mean coordination number": {"bar": "missed, with an error in a change of 13% (15% among films), against a bar of 10% and 69% for predicting no change", "least_change_taken_as_resolved": "17%"}}}, "atoms_in_the_cell": {"In": 18, "O": 65, "Si": 5, "Sn": 14}, "density_g_per_cm3": 6.264, "youngs_modulus_gpa": 95.267, "mean_coordination": 5.514, "mean_bond_length_angstrom": 2.071, "formation_energy_ev_per_atom": -1.942, "static_dielectric_constant": 14.571, "refractive_index": 2.07, "tauc_gap_ev": 2.418, "bulk_modulus_gpa": 110.791, "shear_modulus_gpa": 35.11, "electronic_dielectric_constant": 4.089, "hse06_gap_between_levels_at_gamma_ev": 2.275, "failures": [], "structure_from_the_learned_potential": {"cubic_cell_side_angstrom": 10.937, "positions_angstrom": {"In": [[2.352, 2.81, 7.737], [1.633, 0.224, 2.15], [4.973, 9.825, 1.106], [5.974, 3.594, 4.825], [3.344, 8.325, 8.17], [0.322, 5.282, 8.837], [9.395, 0.112, 0.242], [7.287, 0.714, 6.351], [10.418, 3.307, 0.988], [0.359, 6.652, 5.827], [4.205, 0.238, 6.203], [9.952, 1.344, 3.875], [10.53, 8.37, 9.096], [6.358, 3.567, 0.901], [3.11, 2.675, 0.303], [2.516, 0.08, 9.44], [10.208, 8.289, 2.453], [7.122, 8.906, 9.66]], "O": [[5.969, 2.984, 2.854], [5.364, 1.34, 4.893], [9.713, 5.421, 5.169], [1.855, 4.481, 6.728], [0.395, 6.809, 10.348], [3.325, 8.38, 1.442], [8.246, 0.169, 4.465], [2.355, 9.125, 4.722], [5.403, 4.959, 6.308], [6.798, 2.876, 9.848], [3.344, 6.7, 10.452], [0.592, 10.838, 3.958], [1.258, 3.497, 4.082], [1.59, 3.832, 1.087], [1.213, 7.131, 2.274], [10.371, 3.606, 7.852], [3.728, 10.65, 2.534], [5.739, 9.64, 5.753], [3.524, 5.844, 2.426], [5.418, 8.321, 8.158], [2.335, 6.989, 7.056], [1.87, 8.953, 9.589], [4.509, 10.451, 10.096], [7.26, 10.877, 10.455], [8.654, 1.373, 7.933], [9.074, 3.211, 4.004], [4.502, 5.538, 8.48], [10.554, 1.342, 1.881], [10.625, 4.926, 2.33], [3.03, 10.247, 7.524], [7.667, 8.593, 3.922], [1.991, 0.953, 0.298], [3.728, 2.039, 9.21], [8.933, 8.173, 10.559], [1.132, 1.362, 8.47], [3.059, 2.05, 3.084], [10.784, 8.334, 4.537], [7.648, 9.559, 7.617], [7.272, 6.665, 9.325], [2.683, 1.802, 5.804], [5.192, 7.844, 2.832], [6.4, 10.694, 2.547], [4.371, 7.094, 5.087], [10.478, 6.865, 7.696], [10.211, 10.369, 9.258], [10.343, 1.788, 5.895], [7.01, 5.424, 4.004], [4.353, 4.387, 0.003], [0.517, 9.465, 1.172], [8.908, 10.001, 2.143], [8.012, 4.514, 7.683], [6.91, 7.287, 6.367], [5.916, 8.224, 0.28], [8.367, 4.086, 1.418], [7.471, 2.745, 5.941], [1.959, 6.164, 4.515], [9.657, 2.075, 10.433], [5.049, 1.744, 0.763], [9.525, 4.801, 10.149], [8.812, 6.799, 2.061], [3.789, 3.965, 4.703], [6.479, 5.672, 0.875], [0.305, 9.978, 6.509], [2.21, 4.437, 9.383], [5.691, 0.853, 7.669]], "Si": [[3.59, 5.216, 9.763], [7.721, 10.075, 3.289], [2.65, 2.797, 4.491], [0.806, 9.605, 5.005], [6.408, 8.78, 6.933]], "Sn": [[3.114, 7.673, 3.503], [8.676, 3.142, 9.057], [9.304, 3.607, 6.054], [10.497, 0.617, 7.578], [1.614, 5.026, 2.738], [4.968, 1.26, 2.909], [1.694, 7.911, 0.411], [8.345, 6.23, 0.13], [6.456, 5.74, 7.8], [6.294, 7.24, 4.387], [8.845, 5.037, 3.203], [3.413, 5.548, 6.05], [5.677, 1.131, 9.657], [4.817, 6.735, 1.085]]}}, "structure_relaxed_by_dft": {"cubic_cell_side_angstrom": 10.917, "positions_angstrom": {"In": [[2.362, 2.802, 7.716], [1.632, 0.216, 2.148], [4.962, 9.811, 1.102], [5.955, 3.593, 4.814], [3.351, 8.29, 8.183], [0.319, 5.265, 8.824], [9.388, 0.104, 0.24], [7.277, 0.72, 6.335], [10.404, 3.304, 0.981], [0.357, 6.648, 5.817], [4.182, 0.196, 6.161], [9.941, 1.354, 3.864], [10.521, 8.363, 9.064], [6.357, 3.553, 0.898], [3.107, 2.669, 0.314], [2.508, 0.074, 9.414], [10.179, 8.276, 2.456], [7.115, 8.896, 9.641]], "O": [[5.956, 2.98, 2.847], [5.35, 1.327, 4.884], [9.693, 5.422, 5.156], [1.849, 4.47, 6.711], [0.385, 6.788, 10.328], [3.309, 8.382, 1.443], [8.236, 0.175, 4.462], [2.363, 9.121, 4.729], [5.367, 4.925, 6.315], [6.779, 2.875, 9.819], [3.328, 6.69, 10.452], [0.601, 10.832, 3.965], [1.229, 3.477, 4.064], [1.594, 3.837, 1.087], [1.199, 7.119, 2.272], [10.358, 3.594, 7.84], [3.72, 10.611, 2.564], [5.729, 9.586, 5.713], [3.522, 5.842, 2.425], [5.423, 8.315, 8.149], [2.331, 6.974, 7.049], [1.858, 8.931, 9.572], [4.495, 10.417, 10.069], [7.246, 10.864, 10.434], [8.623, 1.367, 7.928], [9.046, 3.207, 3.997], [4.513, 5.558, 8.498], [10.549, 1.344, 1.875], [10.601, 4.931, 2.325], [3.024, 10.203, 7.503], [7.684, 8.573, 3.913], [2.003, 0.943, 0.298], [3.734, 2.046, 9.191], [8.931, 8.177, 10.545], [1.135, 1.362, 8.447], [3.048, 2.049, 3.055], [10.771, 8.328, 4.531], [7.656, 9.542, 7.589], [7.278, 6.656, 9.3], [2.679, 1.79, 5.782], [5.196, 7.847, 2.817], [6.391, 10.676, 2.545], [4.363, 7.08, 5.067], [10.452, 6.851, 7.682], [10.203, 10.359, 9.248], [10.312, 1.782, 5.888], [6.989, 5.425, 3.999], [4.349, 4.384, 0.024], [0.507, 9.454, 1.167], [8.899, 9.997, 2.138], [8.005, 4.513, 7.667], [6.896, 7.257, 6.36], [5.901, 8.206, 0.268], [8.353, 4.05, 1.426], [7.447, 2.747, 5.936], [1.953, 6.158, 4.506], [9.642, 2.065, 10.411], [5.045, 1.724, 0.76], [9.502, 4.793, 10.138], [8.782, 6.792, 2.056], [3.763, 3.964, 4.674], [6.479, 5.66, 0.873], [0.292, 9.958, 6.514], [2.21, 4.425, 9.366], [5.669, 0.821, 7.641]], "Si": [[3.583, 5.208, 9.76], [7.714, 10.064, 3.285], [2.631, 2.786, 4.47], [0.808, 9.598, 5.011], [6.411, 8.759, 6.916]], "Sn": [[3.108, 7.677, 3.492], [8.658, 3.135, 9.042], [9.282, 3.608, 6.042], [10.469, 0.623, 7.572], [1.607, 5.023, 2.74], [4.96, 1.253, 2.903], [1.68, 7.894, 0.413], [8.336, 6.237, 0.123], [6.444, 5.723, 7.785], [6.286, 7.248, 4.379], [8.821, 5.029, 3.195], [3.399, 5.544, 6.028], [5.666, 1.121, 9.627], [4.817, 6.721, 1.088]]}}, "run_times": ["r²SCAN response to a field in our DFT code, 4 runs (99 to 102 atoms): 26 to 32 s each on one H100."]}